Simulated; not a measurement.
{"formula": "Ti6MoFe5", "space_group": "Immm", "property": "electric field gradients and quadrupole couplings", "method": {"name": "r²SCAN", "program": "dft", "known_error": "In our tests on 74 crystals, none a known magnet or with a U, 83 quadrupole couplings lay typically 10% from the measured ones, but small ones can be far off, and in four salts with nearly degenerate d orbitals Fe's Mössbauer splittings were mostly 1.6 to 3 times too large."}, "notes": ["The gradients are for atoms at rest. Vzz is the tensor's principal value of largest size. A coupling is the size of eQVzz/h, for the isotope's tabulated quadrupole moment Q (Stone, IAEA, INDC(NDS)-0833, 2021). A site's number counts its element's sites in the structure's order.", "The gradients are those of the magnetic state, whose order, uneven filling of the orbitals or slight distortion can give a site a gradient or an asymmetry that the structure's symmetry forbids. Where it makes a site's atoms differ, the largest is given. An NQR line leaves out the hyperfine field of that order, which would split it.", "The remaining notes are on the crystal's structure and ground state.", "r²SCAN puts the magnetic metals Cr, Fe and Co too low in energy beside many of their compounds, so one that has been made can seem unstable, most of all where that element is among its competing phases.", "r²SCAN can give a metal moments that are too large, or that the real one lacks, and can choose the wrong order."], "caution": "Some of these results are doubtful; see the notes after them.", "values": {"sites": {"Ti1": {"Vzz_1e21_V_per_m2": 0.21, "asymmetry": 0.62, "Vzz_axis": "along c", "isotope": "49Ti", "quadrupole_coupling_size_MHz": 1.26, "highest_NQR_line_MHz": 0.258}, "Ti2": {"Vzz_1e21_V_per_m2": -0.23, "asymmetry": 0.52, "Vzz_axis": "at 49° to its shortest bond (to Fe)", "isotope": "49Ti", "quadrupole_coupling_size_MHz": 1.39, "highest_NQR_line_MHz": 0.289}, "Mo": {"Vzz_1e21_V_per_m2": 1.06, "asymmetry": 0.24, "isotope": "95Mo", "quadrupole_coupling_size_MHz": 0.564, "highest_NQR_line_MHz": 0.167}, "Fe1": {"Vzz_1e21_V_per_m2": -2.62, "asymmetry": 0.1}, "Fe2": {"Vzz_1e21_V_per_m2": 0.93, "asymmetry": 0.35}, "Fe3": {"Vzz_1e21_V_per_m2": null}}}, "structure": {"cell": {"a": 4.247, "b": 6.059, "c": 12.732}, "sites": [["Ti", "4g", 0, 0.2557, 0], ["Ti", "8l", 0, 0.2469, 0.3311], ["Mo", "2b", 0, 0.5, 0.5], ["Fe", "2c", 0.5, 0.5, 0], ["Fe", "4i", 0, 0, 0.1681], ["Fe", "4j", 0.5, 0, 0.3326]], "relaxed_in": "r²SCAN", "starting_structure": "a guess, made by putting other elements into a known structure and scaling its cell"}, "ground_state": {"method": "r²SCAN", "program": "dft", "energy_above_hull_meV_per_atom": 52, "magnetic_order": "ferrimagnetic"}, "notes_on_the_results": {"notes": ["In 10²¹ V/m², Vzz comes out as +0.11 (asymmetry 0.93) at Fe3. That isn't given as a value, since it changes much with the k-points.", "At Ti1, a coarser mesh of k-points changes the gradient by 19%.", "At Ti2, a coarser mesh of k-points changes the gradient by 14%.", "At Mo, Fe1 and Fe2, a coarser mesh of k-points may change the gradient by up to a quarter, or by 0.04 × 10²¹ V/m² where it is small.", "Where the asymmetry is near 1, Vzz's sign and axis say little."]}, "run_times": {"this_property": ["r²SCAN single point with electric field gradients, 2 runs (12 atoms, spin-polarised): 51 s (540 k-points) and 1.8 min (1,125 k-points) on 16 vCPUs."]}}